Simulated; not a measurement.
{"film": "Ir", "face": "Ir(211)", "precursor": "Ir(MeCp)(cod)", "co_reactants": ["H2O"], "abbreviations": {"MeCpH": "1-methylcyclopentadiene, C6H8", "MeCp": "methylcyclopentadienyl, C6H7", "cod": "1,5-cyclooctadiene, C8H12"}, "about": "A calculated cycle of thermal atomic layer deposition (ALD), in growth on one face of the film itself, so it says nothing of nucleation on another material. Its values are calculated, and use a measurement only where they say so. The precursor and the process may never have been tried, and volatility wasn't calculated. * marks an adsorbed species, (g) a gas and (s) a solid. Formulas show which atoms are joined, and no multiple bonds.", "caveat": "In rev-vdW-DF2's tests of this slab with Cl, CO and an adatom, a finer k-mesh than the energies' moved an energy of adsorption by up to 0.008 eV (0.4%), a wider cell (where the site was the same) by 0.009 eV (0.5%), and more held layers by 0.02 eV (1.2%), where the percentages are of those energies' mean size.", "series": ["Thermal ALD on Ir(211) with H2O, in which the metal's precursor changes", "Thermal ALD on Ir(211) from Ir(MeCp)(cod), in which the co-reactant changes", "Thermal ALD from Ir(MeCp)(cod) and H2O, in which the film or its face changes"], "conditions": "Ir(MeCp)(cod) at 10 Pa for 2 s, then H2O at 100 Pa for 10 s, each followed by 5 s in vacuum.", "method": {"slab": "The slab was cut from the crystal at rev-vdW-DF2's lattice (a = 3.859 Å), and is 8.5 Å thick, with its lowest 50% of atoms held. It has (111) terraces three atoms wide, between (100) steps.", "dft": "Plane-wave PAW DFT in our DFT code. Each adsorbed fragment and each step was calculated alone on a slab about 11 to 14 Å wide. Learned potentials proposed poses and paths, and rev-vdW-DF2 gave the structures and the adsorbates' harmonic vibrations. r²SCAN+rVV10, optB88-vdW and RPBE are single points on those. optB88-vdW is close kin to rev-vdW-DF2, so their agreement shows little. RPBE has no dispersion, and can leave a molecule unbound on those structures, which acts as a false barrier to its landing, so its kinetics means little for bulky precursors.", "network": "The steps were listed by rule: the loss of each ligand, the scissions of small fragments, chosen transfers of H and of ligands, and the ways to volatile products. A step outside that list may be faster. A metal complex or silane that any of our cycles doses is taken only in the pose in which it lands, even where a step makes it on the face. Some have a form that is lower by 0.2 to about 2 eV, so such a step can be far too slow. A larger ligand breaks down only by the one or two routes that a rough search with the learned potential PET-MAD found easiest, and takes H in one order. That choice matters: for one Ru precursor, adding other cycles' carbon fragments cut the growth 7 to 600 times, and the precursor's own deposition thousands of times.", "rates": "Harmonic transition-state theory, on the adsorbates' own modes less a saddle's lowest, with those under 50 cm⁻¹ raised to that, and ideal gases with their full entropy. There's no tunnelling, and equivalent paths count once. Diffusion and a molecule's landing in its adsorbed state are assumed to have no barrier. An atom joins or leaves a solid, with no barrier, as a bare adatom. On a flat face a lone one usually lies well above the solid, so the last ligand may leave more easily at a real step or island. A metal atom can also do so with one of the face's O, as at a kink, and in a further run with one halogen. Either can give etching, which may or may not be real. Where DFT's layers of a compound film's own elements, or of Al or Zn, gather into islands, atoms also pass straight between those and the solids, which can speed etching as well as growth, though a step's values are a lone adatom's. Other atoms first have to leave theirs.", "simulation": "Our own mean-field rate equations, with 15 sites a nm² and nothing fitted to measurements, ran from the clean face for up to 100 cycles. Residues can go on building up for thousands, so even a growth that isn't marked as still changing may later fall, or stop. By-products never return, one with a metal, Si or B but no C or H leaves no faster than its vapour pressure in that functional allows (where it isn't also a reactant, and the calculated solids and 100 Pa of O2 can make it up; RPBE's is often many powers of ten above the others', and can give false etching), and the face keeps its structure. In a cycle, residues stay on top and block the face, and a solid that their chemical potentials favour is only noted. The precursor was also run by itself, on the steps that all its cycles on this face share, and once more with its metal's carbides, nitrides, oxides and phosphides free to grow and one atomic layer of the film within reach. Any carbon of its own can also become graphite, with no barrier, in a third such run, and in no other. In those three its own O, and its N except on a nitride, are crowded as its other fragments are. No other solid has a surface of its own, so the model can miss the growth of an oxide that ends a real window. The cycles ended sooner only where they repeated exactly, or were very slow to integrate. Any others are marked as still changing if their deposit varied by over 5% plus 0.005 atoms a nm² in the last 30, unless they swing. A swing's mean can depend on the time steps. Bare foreign adatoms that are under 1e-20 a site name no solid, unless the face also holds islands of them, or bare carbon chains.", "crowding": "A fragment's binding weakens as in DFT's layers of it, or of one with the same two or more atoms other than H, and steeply beyond the densest, which a small cell can make too sharp for a large ligand. Any other, and NH3, is raised by the layer's spreading pressure times its van der Waals footprint, and if it's volatile by at most its binding. Any attraction in DFT's layers is left out, unless single atoms gather into islands. A gas with a calculated vapour pressure counts as volatile above 1e-4 Pa, a sharp switch that can itself start or stop the growth. Only this cycle's own layers lend their curves, so another cycle on this face may crowd the same fragment differently. A molecule that may lie on top of the layer takes almost no room, so one that evaporates slowly can pile up past a layer. A metal complex's saddle is raised as its reactants are, and any other by the mean of its two sides. There are no hydrogen bonds between unlike species, so NH3 and H2O are hindered too much. In 5678 of our rev-vdW-DF2 calculations of a fragment or a saddle in a layer of another, made after this rule was chosen, the mean rise was 0.52 eV, and 0.80 eV by this rule, whose mean error was 0.50 eV (77% of the rises' mean size). 40% of those layers were of O, CO, Cl or F, and 75% on pure metals. A full layer can jam, since a step's products need their whole size in it, which can give a false lack of growth. Growth can be very sensitive to those sizes: making one residue 7% smaller cut one cycle's a hundredfold, and giving fragments that differ only in H their own sizes, in place of one, moved some onsets by over 200 K, in several functionals alike. The model also assumes that H crowds only H, that bare metal atoms crowd only each other, that a co-reactant's own O, N, halogen, Si, B, Al or Zn species crowd only each other (but for O beside a halide or oxide precursor), and that all the rest crowd each other. In DFT's layers those groups do crowd each other. The assumption stands in for a real layer's defects and for reactions on top of it, so the groups' amounts can add up to more than a real face holds. One further run has a single group. Where a layer was calculated in two cells, and its lone fragment binds more strongly in the wider one than in the narrower, that gain is left out, as is any smaller repulsion."}, "checks_against_measurements": ["This model missed our pass mark against published processes (70% of each outcome right, and temperatures within 50 K, better than guessing their median and 75% in order). So did an earlier version, whose cases guided its changes. It ran at its own doses, on flat faces, and is fitted to no case, but wasn't built blind to any. Growth counted, self-limited or not, at any temperature that the paper tried, unless one foreign solid stayed favoured. The figures are rev-vdW-DF2's. Its new cases are too few for a pass. Of 6 processes that grew the metal, it grew it in 3, but all of those are just old cases with one more dose. In 6 that grew an oxide or a nitride, it grew no metal, but nothing else either. For 7 precursors, its temperatures of decomposition were a mean 219 K from the published ones (42% of the absolute temperature; +162 K with its sign), or 120 K (23%; +40 K) if their carbon can become graphite, against 85 K for guessing their median. Many of the published ones are only upper bounds, and one is disputed. On the old cases, which are no test of the changes, it grew the metal in 19 of the 24 that did (RPBE in 4, and rev-vdW-DF2 in 2 if every adsorbate crowds every other), and wrongly in 3 of the 11 that didn't. It was off by 78 K (16%; +58 K) in 18 lowest reported temperatures of growth, against 47 K for guessing, and by 267 K (50%; +255 K) in 8 of decomposition, or 126 K (24%; +37 K) with graphite, against 86 K. Temperatures outside 50 to 650 °C count as those ends, and without graphite 9 of the 15 precursors didn't decompose below 650 °C. Most of the processes that grew the metal burn the ligands of Ru, Rh or Ir, and none confirms the model's growth from a chloride, or of a silicide or an aluminide.", "Against the tabulated enthalpies of 26 whole reactions of 12 precursors (halides, carbonyls and RuO₄), for each molecule of precursor, the mean absolute error was 1.57 eV (47% of the mean size) in rev-vdW-DF2, 1.59 (47%) in r²SCAN+rVV10, 1.94 (57%) in optB88-vdW and 1.76 (52%) in RPBE. Every one was too far uphill in every method, so the methods' spread doesn't show this error. VASP repeated three of them in all but RPBE, and was a further 0.05 to 0.36 eV uphill (2% to 13% of the error). In rev-vdW-DF2, 93 differences between them of over 0.3 eV (5.1 on average) were 15% off, and 95% had the right sign. So rev-vdW-DF2 missed our pass mark (0.5 eV and 15%). For 3 that burn two precursors' ligands, the mean absolute error was 5.53 eV (8.9% of the mean size) in rev-vdW-DF2, 4.46 (7.1%) in r²SCAN+rVV10, 5.67 (9.1%) in optB88-vdW and 4.88 (7.8%) in RPBE. So rev-vdW-DF2 missed our pass mark (the same).", "Against 15 barriers of small molecules on Ru, Rh, Ir and NiAl, derived from measurements (three are those of functionals that match molecular beams, one of them RPBE), the mean absolute error was 0.41 eV (46% of the mean size) in rev-vdW-DF2, 0.50 (55%) in r²SCAN+rVV10, 0.35 (39%) in optB88-vdW and 0.16 (18%) in RPBE. On average rev-vdW-DF2 put the 7 from the gas 0.56 eV (77%) too low, the 5 splittings on the surface 0.29 eV (31%) too low and the 3 recombinations 0.28 eV (22%) too high. In rev-vdW-DF2, 29 differences between them of over 0.2 eV (0.87 on average) were 58% off, and 86% had the right sign. So rev-vdW-DF2 missed our pass mark (0.2 eV and 25%, with differences under 50% off and 85% right in sign). RPBE met it. Trends between faces are barely tested. No measured case had a halogen, a precursor or a large ligand, or was on Mo or a silicide.", "Against 9 binding energies of H, O and small molecules on Ru, Rh and Ir, derived from measurements, the mean absolute error was 0.33 eV (29% of the mean size) in rev-vdW-DF2, 0.49 (43%) in r²SCAN+rVV10, 0.33 (29%) in optB88-vdW and 0.29 (25%) in RPBE. In rev-vdW-DF2, all of them were too strong. RPBE's error is mostly that of NH₃ and two alkanes, which it binds too weakly or not at all. In rev-vdW-DF2, 7 differences between them of over 0.2 eV (0.61 on average) were 25% off, and 100% had the right sign. So rev-vdW-DF2 missed our pass mark (0.2 eV and 25%, with differences under 50% off and 85% right in sign). Trends between faces are barely tested. No measured case had a halogen, a precursor or a large ligand, or was on Mo or a compound."], "this_network": {"fragments": 89, "steps": {"with a saddle": 118, "with no saddle on their lowest proposed path": 1, "with an estimated top": 1}, "layers": 12}, "how_steps_are_given": "Each functional's list is the reaction energy and the barrier (electronic, in eV), and log10 of the rate constant per second at 200, 300 and 400 °C. All are for the bare face, and count from reactants that lie apart, so crowding changes them. A rate is the constant times each reactant's coverage, and a landing's is for one site at its dose's pressure. The bonds and the prefactor are rev-vdW-DF2's, and the prefactor goes with the electronic barrier at 300 °C. The lists of fastest steps rank only scissions, chosen transfers and desorption, and not additions or most other reverse steps, which may be faster.", "cycle": {"simulation": "rev-vdW-DF2's at 400 °C", "outcome": "self-limited growth", "its last cycle's balance for each Ir atom, to two figures, without traces but with side reactions, which an endless supply of gas can make huge": "Ir(MeCp)(cod)(g) + 27 H2O(g) → Ir(s) + 13 CO2(g) + CO(g) + 36 H2(g)", "route": "One closed route along that cycle's net flows, for one unit of Ir. Others run beside it, so its net reaction needn't be the balance.", "net": {"reaction": "Ir(MeCp)(cod)(g) + 28 H2O(g) → Ir(s) + 14 CO2(g) + 75/2 H2(g)", "electronic energy, and free energy at 200, 300 and 400 °C with each gas at 1 bar, in eV": {"rev-vdW-DF2": [12.97, -5.37, -7.81, -10.36], "r²SCAN+rVV10": [15.96, -2.39, -4.83, -7.38], "optB88-vdW": [11.43, -6.92, -9.36, -11.9], "RPBE": [11.41, -6.94, -9.38, -11.92]}, "agreement": "The functionals agree on the sign at 300 °C, where they differ by up to 4.55 eV, or 58% of its mean size.", "by_other_methods": {"about": "Enthalpy at 298 K, partly from measurement. The gases and the solid's free atoms are in each method, in Gaussians, with rev-vdW-DF2's vibrations. The atoms condense by their elements' measured enthalpies of sublimation (CRC Handbook, 2000), and a compound forms from its elements in rev-vdW-DF2. It has no spin–orbit coupling, whose lowering of a heavy atom would put deposition further downhill. No rate or simulation uses it. Against the tabulated enthalpies of 12 reductions of gaseous halides and oxides by H₂, the mean absolute error was 0.46 eV (20% of the mean size) in ωB97M-V, 0.55 (23%) in ωB97M(2) and 0.35 (15%) in CCSD(T). So ωB97M-V missed our pass mark (0.5 eV and 15%). On the 26 reactions by which the slabs' methods were checked, the mean absolute error was 0.72 eV (21% of the mean size) in ωB97M-V, 0.85 (25%) in ωB97M(2) and 0.32 (9.4%) in CCSD(T). On the 3 that burn ligands, the mean absolute error was 1.68 eV (2.7% of the mean size) in ωB97M-V, 1.68 (2.7%) in ωB97M(2) and 0.32 (2.1%) in CCSD(T) (on the 1 that gave a value). No scored case had Rh or Ir.", "enthalpy_at_25_°C_eV": {"CCSD(T)": 12.3, "ωB97M-V": 12.12, "ωB97M(2)": 11.87}}}, "doses": [{"dose": "Ir(MeCp)(cod)", "sum": "Ir(MeCp)(cod)(g) → Ir(s) + 5/2 CCHCHCC* + 1/2 CHCHC* + 13/2 H2(g)", "steps": [{"step": "Ir(MeCp)(cod)(g) → Ir(MeCp)(cod)*", "rev-vdW-DF2": [-4.37, 0.0, 3.6, 3.6, 3.5], "r²SCAN+rVV10": [-5.07, 0.0, 3.6, 3.6, 3.5], "optB88-vdW": [-4.25, 0.0, 3.6, 3.6, 3.5], "RPBE": [-1.13, 0.0, 3.6, 3.6, 3.5]}, {"step": "Ir(MeCp)(cod)* → Ir(cyclo[CCH2CH2CHCHCH2CH2CH])(MeCp)* + H*", "rev-vdW-DF2": [-1.44, 0.33, 10.6, 11.1, 11.4], "r²SCAN+rVV10": [-1.69, 0.28, 11.2, 11.5, 11.8], "optB88-vdW": [-1.32, 0.44, 9.5, 10.1, 10.6], "RPBE": [-1.44, 0.38, 10.1, 10.6, 11.0], "bonds_at_the_saddle": "C–H 1.40 Å", "log10_prefactor": 14.0}, {"step": "Ir(cyclo[CCH2CH2CHCHCH2CH2CH])(MeCp)* → Ir(MeCp)* + cyclo[CCH2CH2CHCHCH2CH2CH]*", "rev-vdW-DF2": [-0.39, 0.05, 12.3, 12.4, 12.4], "r²SCAN+rVV10": [-0.48, 0.05, 12.3, 12.3, 12.4], "optB88-vdW": [-0.41, 0.05, 12.2, 12.3, 12.4], "RPBE": [-0.9, 0.04, 12.4, 12.5, 12.5], "bonds_at_the_saddle": "Ir–C 2.52 Å", "log10_prefactor": 12.8}, {"step": "cyclo[CCH2CH2CHCHCH2CH2CH]* → cyclo[CCH2CH2CCHCH2CH2CH]* + H*", "rev-vdW-DF2": [-0.38, 0.25, 11.1, 11.4, 11.6], "r²SCAN+rVV10": [-0.35, 0.33, 10.2, 10.7, 11.0], "optB88-vdW": [-0.34, 0.3, 10.6, 11.0, 11.3], "RPBE": [-0.25, 0.38, 9.7, 10.2, 10.6], "bonds_at_the_saddle": "C–H 1.55 Å", "log10_prefactor": 13.6}, {"step": "cyclo[CCH2CH2CCHCH2CH2CH]* → cyclo[CCCH2CH2CCHCH2CH2]* + H*", "rev-vdW-DF2": [-0.88, 0.03, 13.0, 13.1, 13.1], "r²SCAN+rVV10": [-1.05, 0.0, 13.0, 13.1, 13.1], "optB88-vdW": [-0.81, 0.1, 12.6, 12.7, 12.7], "RPBE": [-0.87, 0.04, 13.0, 13.1, 13.1], "bonds_at_the_saddle": "C–H 1.32 Å", "log10_prefactor": 13.3}, {"step": "cyclo[CCCH2CH2CCHCH2CH2]* → cyclo[CCCH2CH2CHCCH2CH]* + H*", "rev-vdW-DF2": [-0.27, 0.73, 6.5, 7.6, 8.5], "r²SCAN+rVV10": [-0.33, 0.73, 6.5, 7.7, 8.5], "optB88-vdW": [-0.19, 0.83, 5.4, 6.8, 7.7], "RPBE": [-0.15, 0.87, 5.1, 6.5, 7.5], "bonds_at_the_saddle": "C–H 1.57 Å", "log10_prefactor": 14.1}, {"step": "cyclo[CCCH2CH2CHCCH2CH]* → CCH2CH2CHCCH2CHC*", "rev-vdW-DF2": [-0.14, 0.92, 3.9, 5.6, 6.7], "r²SCAN+rVV10": [-0.28, 0.89, 4.2, 5.8, 6.9], "optB88-vdW": [-0.09, 0.93, 3.8, 5.4, 6.6], "RPBE": [-0.01, 0.87, 4.4, 6.0, 7.1], "bonds_at_the_saddle": "C–C 1.93 Å", "log10_prefactor": 13.6}, {"step": "CCH2CH2CHCCH2CHC* → CCH2CH2CCCH2CHC* + H*", "rev-vdW-DF2": [-0.63, 0.95, 4.4, 5.9, 7.0], "r²SCAN+rVV10": [-0.73, 0.95, 4.4, 5.9, 7.0], "optB88-vdW": [-0.57, 1.18, 2.0, 4.0, 5.3], "RPBE": [-0.8, 1.49, -1.3, 1.2, 2.9], "bonds_at_the_saddle": "C–H 1.43 Å", "log10_prefactor": 14.3}, {"step": "CCH2CH2CCCH2CHC* → CCH2CH2C* + CCH2CHC*", "rev-vdW-DF2": [-0.3, 1.37, -1.0, 1.4, 3.2], "r²SCAN+rVV10": [-0.43, 1.38, -1.2, 1.3, 3.0], "optB88-vdW": [-0.28, 1.46, -2.0, 0.6, 2.4], "RPBE": [0.0, 1.69, -4.4, -1.4, 0.7], "bonds_at_the_saddle": "C–C 1.83 Å", "log10_prefactor": 13.4}, {"step": "Ir(MeCp)* → Ir(cyclo[C(CH2)CHCHCHCH])* + H*", "rev-vdW-DF2": [-0.97, 0.59, 7.3, 8.2, 8.8], "r²SCAN+rVV10": [-1.11, 0.53, 7.9, 8.6, 9.2], "optB88-vdW": [-0.8, 0.7, 6.1, 7.2, 7.9], "RPBE": [-0.55, 0.72, 5.9, 7.0, 7.8], "bonds_at_the_saddle": "C–H 1.41 Å", "log10_prefactor": 13.3}, {"step": "Ir(cyclo[C(CH2)CHCHCHCH])* → Ir* + cyclo[C(CH2)CHCHCHCH]*", "rev-vdW-DF2": [0.44, 1.07, 2.3, 4.2, 5.6], "r²SCAN+rVV10": [0.45, 1.15, 1.6, 3.6, 5.0], "optB88-vdW": [0.39, 1.08, 2.2, 4.1, 5.5], "RPBE": [0.45, 1.22, 0.8, 3.0, 4.5], "bonds_at_the_saddle": "Ir–C 2.22 Å", "log10_prefactor": 13.7}, {"step": "cyclo[C(CH2)CHCHCHCH]* → cyclo[C(CH)CHCHCHCH]* + H*", "rev-vdW-DF2": [0.14, 0.82, 5.6, 6.8, 7.7], "r²SCAN+rVV10": [0.05, 0.83, 5.5, 6.7, 7.7], "optB88-vdW": [0.23, 0.95, 4.2, 5.7, 6.8], "RPBE": [0.29, 0.91, 4.6, 6.0, 7.0], "bonds_at_the_saddle": "C–H 1.53 Å", "log10_prefactor": 14.0}, {"step": "cyclo[C(CH)CHCHCHCH]* → cyclo[C(C)CHCHCHCH]* + H*", "rev-vdW-DF2": [-0.51, 0.39, 10.3, 10.8, 11.2], "r²SCAN+rVV10": [-0.62, 0.35, 10.8, 11.2, 11.5], "optB88-vdW": [-0.39, 0.5, 9.1, 9.8, 10.4], "RPBE": [-0.47, 0.35, 10.8, 11.2, 11.5], "bonds_at_the_saddle": "C–H 1.46 Å", "log10_prefactor": 14.3}, {"step": "cyclo[C(C)CHCHCHCH]* → cyclo[C(C)CCHCHCH]* + H*", "rev-vdW-DF2": [-0.04, 0.87, 4.8, 6.3, 7.3], "r²SCAN+rVV10": [-0.24, 0.75, 6.1, 7.4, 8.2], "optB88-vdW": [0.0, 0.93, 4.2, 5.8, 6.9], "RPBE": [-0.03, 0.92, 4.4, 5.9, 7.0], "bonds_at_the_saddle": "C–H 1.42 Å", "log10_prefactor": 14.0}, {"step": "cyclo[C(C)CCHCHCH]* → CCHCHCHCC*", "rev-vdW-DF2": [0.02, 1.22, 1.4, 3.5, 5.0], "r²SCAN+rVV10": [0.06, 1.24, 1.2, 3.3, 4.9], "optB88-vdW": [0.12, 1.37, -0.2, 2.2, 3.9], "RPBE": [0.21, 1.53, -1.9, 0.8, 2.7], "bonds_at_the_saddle": "C–C 2.03 Å", "log10_prefactor": 14.3}, {"step": "CCHCHCHCC* → CCHCHCHC* + C*", "rev-vdW-DF2": [-0.17, 0.95, 4.1, 5.8, 7.1], "r²SCAN+rVV10": [-0.2, 1.05, 3.0, 4.9, 6.3], "optB88-vdW": [-0.22, 0.74, 6.4, 7.7, 8.7], "RPBE": [-0.15, 0.5, 8.9, 9.8, 10.5], "bonds_at_the_saddle": "C–C 2.07 Å", "log10_prefactor": 14.2}, {"step": "CCHCHCHC* → CCHCHCC* + H*", "rev-vdW-DF2": [-0.01, 0.83, 5.9, 7.2, 8.1], "r²SCAN+rVV10": [-0.2, 0.75, 6.8, 7.9, 8.8], "optB88-vdW": [0.1, 0.96, 4.5, 6.0, 7.1], "RPBE": [-0.12, 0.91, 5.0, 6.5, 7.5], "bonds_at_the_saddle": "C–H 1.61 Å", "log10_prefactor": 14.5}, {"step": "CCH2CH2C* → CCH2CHC* + H*", "rev-vdW-DF2": [-0.06, 0.94, 4.4, 6.0, 7.0], "r²SCAN+rVV10": [-0.15, 0.89, 4.9, 6.4, 7.4], "optB88-vdW": [0.01, 1.06, 3.1, 4.9, 6.1], "RPBE": [-0.04, 1.08, 2.9, 4.7, 6.0], "bonds_at_the_saddle": "C–H 1.42 Å", "log10_prefactor": 14.2}, {"step": "CCH2CHC* → CCHCHC* + H*", "times": "2", "rev-vdW-DF2": [-0.28, 0.95, 4.3, 5.8, 6.9], "r²SCAN+rVV10": [-0.36, 0.94, 4.4, 5.9, 7.0], "optB88-vdW": [-0.15, 1.11, 2.6, 4.4, 5.7], "RPBE": [-0.19, 1.2, 1.7, 3.6, 5.0], "bonds_at_the_saddle": "C–H 1.52 Å", "log10_prefactor": 14.2}, {"step": "CCHCHC* → CHCHC* + C*", "times": "1/2", "rev-vdW-DF2": [-0.35, 1.17, 1.0, 3.1, 4.6], "r²SCAN+rVV10": [-0.51, 1.11, 1.6, 3.6, 5.0], "optB88-vdW": [-0.35, 1.21, 0.6, 2.8, 4.3], "RPBE": [-0.3, 1.25, 0.2, 2.4, 4.0], "bonds_at_the_saddle": "C–C 1.73 Å", "log10_prefactor": 13.4}, {"step": "CCHCHC* + C* → CCHCHCC*", "times": "3/2", "rev-vdW-DF2": [0.04, 1.32, -0.5, 1.9, 3.7], "r²SCAN+rVV10": [0.12, 1.47, -2.1, 0.6, 2.5], "optB88-vdW": [0.05, 1.19, 0.8, 3.0, 4.6], "RPBE": [0.05, 1.17, 1.1, 3.3, 4.8], "bonds_at_the_saddle": "C–C 2.39 Å", "log10_prefactor": 13.5}, {"step": "2 H* → H2*, with no saddle by assumption", "times": "13/2", "note": "Many starts of H2* fell apart as they relaxed on the learned potential PET-MAD, so the simulation lets it split and rejoin with no saddle, beside any path that has one. DFT didn't test that.", "reaction_energy_eV": {"rev-vdW-DF2": 1.48, "r²SCAN+rVV10": 1.76, "optB88-vdW": 1.35, "RPBE": 1.31}}, {"step": "H2* → H2(g)", "times": "13/2", "rev-vdW-DF2": [0.06, 0.06, 11.6, 11.6, 11.5], "r²SCAN+rVV10": [0.07, 0.07, 11.5, 11.5, 11.4], "optB88-vdW": [0.07, 0.07, 11.4, 11.4, 11.4], "RPBE": [-0.02, 0.0, 12.4, 12.2, 12.1], "log10_prefactor": 12.1}, {"step": "Ir* → Ir(s)", "reaction_energy_eV": {"rev-vdW-DF2": -0.52, "r²SCAN+rVV10": -0.51, "optB88-vdW": -0.49, "RPBE": -0.47}}]}, {"dose": "H2O", "sum": "5/2 CCHCHCC* + 1/2 CHCHC* + 28 H2O(g) → 14 CO2(g) + 31 H2(g)", "steps": [{"step": "CCHCHCC* → CCHCHC* + C*", "times": "5/2", "rev-vdW-DF2": [-0.04, 1.28, 0.4, 2.7, 4.4], "r²SCAN+rVV10": [-0.12, 1.35, -0.3, 2.1, 3.8], "optB88-vdW": [-0.05, 1.14, 1.9, 4.0, 5.4], "RPBE": [-0.05, 1.12, 2.1, 4.1, 5.5], "bonds_at_the_saddle": "C–C 2.39 Å", "log10_prefactor": 14.0}, {"step": "CCHCHC* → CHCHC* + C*", "times": "5/2", "values": "as above"}, {"step": "CHCHC* → CHC* + CH*", "times": "3", "rev-vdW-DF2": [-0.16, 1.4, -1.1, 1.4, 3.2], "r²SCAN+rVV10": [-0.22, 1.37, -0.8, 1.6, 3.4], "optB88-vdW": [-0.1, 1.43, -1.5, 1.1, 2.9], "RPBE": [-0.15, 1.45, -1.6, 1.0, 2.8], "bonds_at_the_saddle": "C–C 2.07 Å", "log10_prefactor": 13.7}, {"step": "H2O(g) → H2O*", "times": "28", "rev-vdW-DF2": [-0.72, 0.0, 5.3, 5.2, 5.2], "r²SCAN+rVV10": [-0.9, 0.0, 5.3, 5.2, 5.2], "optB88-vdW": [-0.71, 0.0, 5.3, 5.2, 5.2], "RPBE": [-0.29, 0.0, 5.3, 5.2, 5.2]}, {"step": "CHC* → CH* + C*", "times": "3", "rev-vdW-DF2": [0.23, 1.35, -0.8, 1.7, 3.4], "r²SCAN+rVV10": [0.16, 1.33, -0.7, 1.8, 3.5], "optB88-vdW": [0.19, 1.31, -0.4, 1.9, 3.6], "RPBE": [0.15, 1.32, -0.5, 1.9, 3.6], "bonds_at_the_saddle": "C–C 2.28 Å", "log10_prefactor": 13.5}, {"step": "CH* → C* + H*", "times": "6", "rev-vdW-DF2": [0.05, 0.94, 4.4, 6.0, 7.1], "r²SCAN+rVV10": [-0.08, 0.89, 4.9, 6.4, 7.4], "optB88-vdW": [0.09, 0.99, 3.9, 5.5, 6.7], "RPBE": [0.12, 0.99, 3.9, 5.5, 6.7], "bonds_at_the_saddle": "C–H 1.51 Å", "log10_prefactor": 14.2}, {"step": "2 H* → H2*, with no saddle by assumption", "times": "31", "values": "as above"}, {"step": "H2* → H2(g)", "times": "31", "values": "as above"}, {"step": "CO2* → CO2(g)", "times": "14", "rev-vdW-DF2": [0.62, 0.62, 9.2, 10.3, 11.0], "r²SCAN+rVV10": [0.79, 0.79, 7.4, 8.8, 9.7], "optB88-vdW": [0.61, 0.61, 9.3, 10.3, 11.1], "RPBE": [0.07, 0.07, 13.0, 13.1, 13.1], "log10_prefactor": 15.7}, {"step": "H2O* + O* → 2 OH*", "times": "28", "rev-vdW-DF2": [-0.44, 0.33, 9.3, 9.7, 10.0], "r²SCAN+rVV10": [-0.52, 0.4, 8.5, 9.1, 9.4], "optB88-vdW": [-0.45, 0.33, 9.2, 9.6, 9.9], "RPBE": [-0.38, 0.28, 9.8, 10.1, 10.3], "bonds_at_the_saddle": "O–H 1.16 Å, H–O 1.27 Å", "log10_prefactor": 12.6}, {"step": "OH* → H* + O*", "times": "56", "rev-vdW-DF2": [-0.29, 0.95, 4.5, 5.9, 7.0], "r²SCAN+rVV10": [-0.32, 0.99, 4.1, 5.6, 6.7], "optB88-vdW": [-0.26, 1.01, 3.9, 5.4, 6.5], "RPBE": [-0.27, 1.06, 3.2, 4.9, 6.1], "bonds_at_the_saddle": "O–H 1.39 Å", "log10_prefactor": 14.3}, {"step": "C* + O* → CO*", "times": "14", "rev-vdW-DF2": [-0.77, 1.3, -0.9, 1.5, 3.2], "r²SCAN+rVV10": [-0.7, 1.4, -1.9, 0.7, 2.5], "optB88-vdW": [-0.83, 1.34, -1.3, 1.1, 2.9], "RPBE": [-1.08, 1.45, -2.5, 0.2, 2.1], "bonds_at_the_saddle": "C–O 1.97 Å", "log10_prefactor": 13.0}, {"step": "CO* + O* → CO2*", "times": "14", "rev-vdW-DF2": [1.27, 1.66, -5.4, -2.3, -0.1], "r²SCAN+rVV10": [1.4, 1.81, -7.0, -3.6, -1.3], "optB88-vdW": [1.28, 1.67, -5.5, -2.4, -0.2], "RPBE": [1.3, 1.84, -7.3, -3.9, -1.5], "bonds_at_the_saddle": "C–O 1.68 Å", "log10_prefactor": 12.3}]}]}, "competing_reactions": {"fastest_steps_of_each_reactant_and_ligand": {"Ir(MeCp)(cod)*": [{"step": "Ir(MeCp)(cod)* → Ir(cyclo[CCH2CH2CHCHCH2CH2CH])(MeCp)* + H*", "values": "as above"}, {"step": "Ir(MeCp)(cod)* → Ir(cod)* + (MeCp)*", "rev-vdW-DF2": [-1.59, 0.29, 10.1, 10.6, 11.0], "r²SCAN+rVV10": [-1.69, 0.26, 10.5, 10.9, 11.2], "optB88-vdW": [-1.6, 0.37, 9.3, 9.9, 10.4], "RPBE": [-2.12, 0.3, 10.1, 10.6, 10.9], "bonds_at_the_saddle": "Ir–C 2.56 Å", "log10_prefactor": 13.2}, {"step": "Ir(MeCp)(cod)* → Ir(cyclo[C(CH2)CHCHCHCH])(cod)* + H*", "rev-vdW-DF2": [-1.01, 0.5, 8.8, 9.5, 10.0], "r²SCAN+rVV10": [-1.21, 0.44, 9.3, 9.9, 10.4], "optB88-vdW": [-0.88, 0.66, 7.0, 8.0, 8.7], "RPBE": [-0.77, 0.62, 7.5, 8.4, 9.1], "bonds_at_the_saddle": "C–H 1.44 Å", "log10_prefactor": 13.8}, {"step": "Ir(MeCp)(cod)* → Ir(MeCp)(cod)(g)", "rev-vdW-DF2": [4.37, 4.37, -27.1, -18.9, -13.2], "r²SCAN+rVV10": [5.07, 5.07, -34.6, -25.1, -18.4], "optB88-vdW": [4.25, 4.25, -25.8, -17.8, -12.2], "RPBE": [1.13, 1.13, 7.4, 9.6, 11.1], "log10_prefactor": 19.5}], "H2O*": [{"step": "H2O* + O* → 2 OH*", "values": "as above"}, {"step": "H2O* → H2O(g)", "rev-vdW-DF2": [0.72, 0.72, 7.8, 9.0, 9.7], "r²SCAN+rVV10": [0.9, 0.9, 5.9, 7.4, 8.4], "optB88-vdW": [0.71, 0.71, 8.0, 9.1, 9.8], "RPBE": [0.29, 0.29, 12.4, 12.8, 13.0], "log10_prefactor": 15.3}, {"step": "H2O* → OH* + H*", "rev-vdW-DF2": [-0.73, 0.62, 7.1, 8.0, 8.5], "r²SCAN+rVV10": [-0.84, 0.68, 6.4, 7.3, 8.0], "optB88-vdW": [-0.72, 0.63, 6.9, 7.8, 8.4], "RPBE": [-0.65, 0.64, 6.8, 7.7, 8.3], "bonds_at_the_saddle": "O–H 1.41 Å", "log10_prefactor": 13.4}], "(MeCp)*": [{"step": "(MeCp)* → cyclo[C(CH2)CHCHCHCH]* + H*", "rev-vdW-DF2": [-0.5, 0.65, 7.9, 8.9, 9.7], "r²SCAN+rVV10": [-0.65, 0.67, 7.7, 8.7, 9.5], "optB88-vdW": [-0.44, 0.6, 8.5, 9.4, 10.1], "RPBE": [-0.28, 0.65, 7.9, 8.9, 9.6], "bonds_at_the_saddle": "C–H 2.47 Å", "log10_prefactor": 14.6}], "cod*": [{"step": "cod* → cyclo[CCH2CH2CHCHCH2CH2CH]* + H*", "rev-vdW-DF2": [-0.42, 0.41, 9.7, 10.2, 10.5], "r²SCAN+rVV10": [-0.59, 0.38, 10.0, 10.5, 10.8], "optB88-vdW": [-0.26, 0.58, 7.8, 8.7, 9.2], "RPBE": [-0.3, 0.65, 7.2, 8.1, 8.8], "bonds_at_the_saddle": "C–H 1.49 Å", "log10_prefactor": 13.8}, {"step": "cod* → cod(g)", "rev-vdW-DF2": [3.26, 3.26, -15.5, -9.5, -5.4], "r²SCAN+rVV10": [3.78, 3.78, -21.0, -14.1, -9.3], "optB88-vdW": [3.17, 3.17, -14.5, -8.7, -4.7], "RPBE": [1.5, 1.5, 3.3, 5.9, 7.8], "log10_prefactor": 19.1}]}, "the_precursor_alone": {"about": "One dose and purge of the precursor on the clean face at 400 °C, in rev-vdW-DF2's simulation.", "gases_given_off_less_taken_up_per_nm2": {"H2(g)": 8.5, "Ir(MeCp)(cod)(g)": -1.4, "C2H2(g)": 0.096}, "left_on_each_nm2": {"CCHCHCC*": 3.0, "CHCHC*": 1.1, "CCH2CH2CCCH2CHC*": 0.075}, "one_of_its_routes": "Ir(MeCp)(cod)(g) → Ir(s) + 5/2 CCHCHCC* + 1/2 CHCHC* + 13/2 H2(g)", "steps": [{"step": "Ir(MeCp)(cod)(g) → Ir(MeCp)(cod)*", "values": "as above"}, {"step": "Ir(MeCp)(cod)* → Ir(cyclo[CCH2CH2CHCHCH2CH2CH])(MeCp)* + H*", "values": "as above"}, {"step": "Ir(cyclo[CCH2CH2CHCHCH2CH2CH])(MeCp)* → Ir(MeCp)* + cyclo[CCH2CH2CHCHCH2CH2CH]*", "values": "as above"}, {"step": "cyclo[CCH2CH2CHCHCH2CH2CH]* → cyclo[CCH2CH2CCHCH2CH2CH]* + H*", "values": "as above"}, {"step": "cyclo[CCH2CH2CCHCH2CH2CH]* → cyclo[CCCH2CH2CCHCH2CH2]* + H*", "values": "as above"}, {"step": "cyclo[CCCH2CH2CCHCH2CH2]* → cyclo[CCCH2CH2CHCCH2CH]* + H*", "values": "as above"}, {"step": "cyclo[CCCH2CH2CHCCH2CH]* → CCH2CH2CHCCH2CHC*", "values": "as above"}, {"step": "CCH2CH2CHCCH2CHC* → CCH2CH2CCCH2CHC* + H*", "values": "as above"}, {"step": "CCH2CH2CCCH2CHC* → CCH2CH2C* + CCH2CHC*", "values": "as above"}, {"step": "Ir(MeCp)* → Ir(cyclo[C(CH2)CHCHCHCH])* + H*", "values": "as above"}, {"step": "Ir(cyclo[C(CH2)CHCHCHCH])* → Ir* + cyclo[C(CH2)CHCHCHCH]*", "values": "as above"}, {"step": "cyclo[C(CH2)CHCHCHCH]* → cyclo[C(CH)CHCHCHCH]* + H*", "values": "as above"}, {"step": "cyclo[C(CH)CHCHCHCH]* → cyclo[C(C)CHCHCHCH]* + H*", "values": "as above"}, {"step": "cyclo[C(C)CHCHCHCH]* → cyclo[C(C)CCHCHCH]* + H*", "values": "as above"}, {"step": "cyclo[C(C)CCHCHCH]* → CCHCHCHCC*", "values": "as above"}, {"step": "CCHCHCHCC* → CCHCHCHC* + C*", "values": "as above"}, {"step": "CCHCHCHC* → CCHCHCC* + H*", "values": "as above"}, {"step": "CCH2CH2C* → CCH2CHC* + H*", "values": "as above"}, {"step": "CCH2CHC* → CCHCHC* + H*", "times": "2", "values": "as above"}, {"step": "CCHCHC* → CHCHC* + C*", "times": "1/2", "values": "as above"}, {"step": "CCHCHC* + C* → CCHCHCC*", "times": "3/2", "values": "as above"}, {"step": "2 H* → H2*, with no saddle by assumption", "times": "13/2", "values": "as above"}, {"step": "H2* → H2(g)", "times": "13/2", "values": "as above"}, {"step": "Ir* → Ir(s)", "values": "as above"}]}, "by_thermodynamics": {"about": "Each reactant's most favourable overall reaction by itself or with the film, whatever its rate, among the calculated solids and this network's gases, by rev-vdW-DF2's free energy at 300 °C.", "Ir(MeCp)(cod)": {"reaction": "Ir(MeCp)(cod)(g) → Ir(s) + 37/4 C(s) + 19/4 CH4(g)", "electronic energy, and free energy at 200, 300 and 400 °C with each gas at 1 bar, in eV": {"rev-vdW-DF2": [-5.68, -8.34, -8.84, -9.31], "r²SCAN+rVV10": [-5.86, -8.53, -9.02, -9.5], "optB88-vdW": [-5.87, -8.53, -9.03, -9.5], "RPBE": [-5.0, -7.67, -8.16, -8.64]}, "agreement": "The functionals agree on the sign at 300 °C, where they differ by up to 0.87 eV, or 10% of its mean size."}, "H2O": "none"}, "decomposition_in_the_gas": {"method": "Single points in Gaussian bases in our DFT code, on PBE0-D3(BJ) structures, for the single steps that a search with the learned potential OrbMol-v2 found likeliest. Saddles have transition-state theory's rates, and bonds that break without one a ceiling, from rejoining at every collision. The rates are for 10 Pa of the vapour in 100 Pa of N2, and are forward ones alone, so less is lost where the products rejoin. Surfaces, chains and routes of several steps aren't counted, and can be far faster. Against 5 measured rates of silanes' and aluminium alkyls' eliminations at high pressure, the rates were off by a mean factor of 18.1 in ωB97M-V, 19.8 in PBE0-D3(BJ) and 86.0 in r²SCAN-D4. As free-energy barriers, in ωB97M-V, 8 differences between them of over 0.2 eV (0.68 on average) were 29% off, and 100% had the right sign. So ωB97M-V missed our pass mark (tenfold, with differences under 50% off and 85% right in sign). No transition metal's rate was checked, nor the slowing at low pressure. These rates aren't in the simulation.", "Ir(MeCp)(cod)": {"fastest_at_400_°C": "Ir(MeCp)(cod) → Ir(cyclo[CH2CH2CHCHCH2CHCHCH])(MeCp) + H", "doubts": ["A cyclic diene can pass its hydrogens to the metal and on to another ligand, or lose them as H2, in several steps, which the total lacks."], "log10 of a ceiling on the calculated channels' forward rate per second at 200, 300 and 400 °C": {"ωB97M-V": [-23.8, -17.2, -12.4], "PBE0-D3(BJ)": [-21.4, -15.3, -10.9], "r²SCAN-D4": [-20.0, -14.2, -10.0], "ωB97M(2)": [-23.6, -16.8, -12.2]}}, "H2O": {"fastest_at_400_°C": "H2O → OH + H", "log10 of a ceiling on the calculated channels' forward rate per second at 200, 300 and 400 °C": {"ωB97M-V": [-45.4, -36.0, -29.4], "PBE0-D3(BJ)": [-44.1, -35.0, -28.5], "r²SCAN-D4": [-44.1, -34.9, -28.5], "ωB97M(2)": [-45.7, -36.3, -29.6], "CCSD(T)": [-45.7, -36.3, -29.6]}}}}, "simulated_growth": {"about": "Simulated every 25 °C. Growth is the metal's atoms a nm² in the last cycle, and counts from 0.15. It's unlimited, as in chemical vapour deposition, if it's over 30 or if a dose of the precursor by itself still deposits over a quarter as much after 200 to 1,900 s of it, on the shared steps, which lack any traps or routes that this cycle's add. That deposit may then still be changing, by tenfold or more. What one reactant deposits otherwise is named at about that share, and etching is a net loss of the metal. Such rates assume an endless supply of gas. Self-limited growth needn't be saturated, since the cycle may clear the residues that stop a reactant by itself. A window is where growth is self-limited, the metal's share of the deposit is within 9 at.% of the film's, the precursor doesn't go on depositing with its residues, and no foreign solid is named. One is named only if it's favoured at the end of every dose (in unlimited growth, of the precursor's), among the elements and the incomplete set of compounds, nearly all binary, that were calculated. The face also has to hold over one atom a nm² of each of its foreign elements, even if only in whole ligands, so a solid may be favoured within a window too. Of several, the one that gains most for each of its atoms is named, though another may be more stable. Where the cycles swing, and no solid passes that test in all of them, one that passes it in over half of them is named. All four functionals put every checked deposition from a halide, a carbonyl or RuO4 too far uphill, by about half of its enthalpy's mean size, so a lack of growth, or etching, may be false even where they agree.", "doubt": "In the model all sites are alike, and each fragment and top has the best place that was found, so on this face every site can act as the step's edge, and the terraces have no paths of their own. As the precursor lands, a ligand already lets go of much of its hold on the metal, so its binding includes that, and its first barriers aren't those of the whole molecule. Whether a search finds such a form is partly chance, and can make similar precursors' binding differ by over 2 eV. The precursor's carbon has no sink in the model's main runs, so any that stays shuts the face, and limits the growth by assumption. A lack of deposition by the precursor alone, or a window's upper end, is therefore no sign that it's stable. In the other limit, if its carbon can also become graphite with no barrier, which may be too easy, the precursor alone first goes on depositing at 375 °C in rev-vdW-DF2. Only bare C atoms and chains become graphite, so any other fragments can jam the face, and delay that by over 100 K. At 325 to 375 °C in rev-vdW-DF2; 375 to 400 °C in r²SCAN+rVV10; 275 to 325 °C in optB88-vdW the cycles don't settle, but swing, and their mean is given. Such swings need the model's uniform layer, and may not be real. Whether rev-vdW-DF2 has a window rests on which adsorbates are assumed to crowd each other.", "rev-vdW-DF2": {"outcomes": {"50 to 325 °C": "no growth of Ir, with solid C favoured", "350 °C": "self-limited growth, with solid C favoured", "375 to 650 °C": "self-limited growth"}, "°C": [100, 150, 200, 250, 300, 350, 400], "Ir in a cycle": [0, 0, 0, 0, 0, 0.36, 1.4], "Ir from the precursor alone, with no sink for its carbon": [0, 0, 0, 0, 0, 0, 0], "Ir from the precursor alone, if its residues can form solids, and its carbon graphite, with no barrier": [0, 0, 0, 0, 0.0077, 0, 2.0], "still_changing_in_the_last_cycle": "50 °C", "where_the_layer_swings_from_cycle_to_cycle_so_that_the_last_ones'_mean_is_given": "325 to 375 °C", "C left in broken ligands by its first dose": [20, 23, 22, 21, 20, 20, 19], "at_325_°C_where_the_cycles_give_no_growth": {"left_on_each_nm2": {"O*": 6.4, "CCHCHCC*": 2.4, "CHCHC*": 1.6, "CCH2CH2CCCH2CHC*": 0.12}}}, "r²SCAN+rVV10": {"outcomes": {"50 to 375 °C": "no growth of Ir, with solid C favoured", "400 °C": "self-limited growth, with solid C favoured", "425 to 650 °C": "self-limited growth"}, "°C": [100, 150, 200, 250, 300, 350, 400], "Ir in a cycle": [0, 0, 0, 0, 0, 0, 0.58], "Ir from the precursor alone, with no sink for its carbon": [0.0082, 0, 0, 0, 0, 0, 0], "Ir from the precursor alone, if its residues can form solids, and its carbon graphite, with no barrier": [0.0092, 0, 0, 0, 0, 0.0057, 1.8], "where_the_layer_swings_from_cycle_to_cycle_so_that_the_last_ones'_mean_is_given": "375 to 400 °C", "C left in broken ligands by its first dose": [19, 22, 22, 22, 21, 20, 19], "at_375_°C_where_the_cycles_give_no_growth": {"left_on_each_nm2": {"O*": 6.2, "CCHCHCC*": 2.4, "CHCHC*": 1.6, "CCH2CH2CCCH2CHC*": 0.076}}}, "optB88-vdW": {"outcomes": {"50 to 275 °C": "no growth of Ir, with solid C favoured", "300 to 325 °C": "self-limited growth, with solid C favoured", "350 to 650 °C": "self-limited growth"}, "°C": [100, 150, 200, 250, 300, 350, 400], "Ir in a cycle": [0, 0, 0, 0, 0.17, 1.6, 1.5], "Ir from the precursor alone, with no sink for its carbon": [0, 0, 0, 0.0076, 0, 0, 0], "Ir from the precursor alone, if its residues can form solids, and its carbon graphite, with no barrier": [0, 0, 0, 0.0082, 0, 0, 2.0], "where_the_layer_swings_from_cycle_to_cycle_so_that_the_last_ones'_mean_is_given": "275 to 325 °C", "C left in broken ligands by its first dose": [20, 23, 22, 22, 21, 20, 20], "at_275_°C_where_the_cycles_give_no_growth": {"left_on_each_nm2": {"O*": 6.3, "CHCHC*": 1.7, "CCHCHCC*": 1.6, "CCH2CH2CCCH2CHC*": 0.75}}}, "RPBE": {"outcomes": {"50 to 250 °C": "no growth of Ir, with solid C favoured", "275 to 650 °C": "self-limited growth"}, "°C": [100, 150, 200, 250, 300, 350, 400], "Ir in a cycle": [0, 0, 0, 0.083, 0.71, 0.75, 0.62], "Ir from the precursor alone, with no sink for its carbon": [0.0059, 0, 0, 0, 0, 0, 0], "Ir from the precursor alone, if its residues can form solids, and its carbon graphite, with no barrier": [0.0059, 0, 0.0063, 0.12, 1.1, 5.1, 33], "C left in broken ligands by its first dose": [14, 13, 13, 12, 12, 10, 8.1], "at_250_°C_where_the_cycles_give_no_growth": {"left_on_each_nm2": {"O*": 3.4, "CO*": 1.3, "C2*": 0.94, "CHCHC*": 0.49}}}, "rev-vdW-DF2, if every adsorbate crowds every other": {"50 to 625 °C": "no growth of Ir, with solid C favoured", "650 °C": "self-limited growth, with solid C favoured"}}, "one_simulated_cycle": {"about": "Cycle 6 of rev-vdW-DF2's simulation at 400 °C, on each nm². Only the largest amounts are given.", "doses": [{"dose": "Ir(MeCp)(cod)", "gases_given_off_less_taken_up": {"H2(g)": 5.7, "H2O(g)": 3.3, "Ir(MeCp)(cod)(g)": -1.4, "CO(g)": 0.79, "C2H2(g)": 0.028, "CO2(g)": 0.026}, "left_after_its_purge": {"CCHCHCC*": 3.0, "O*": 2.4, "CHCHC*": 1.2}}, {"dose": "H2O", "gases_given_off_less_taken_up": {"H2(g)": 46, "H2O(g)": -41, "CO2(g)": 18, "CO(g)": 0.63}, "left_after_its_purge": {"O*": 6.6}}]}, "simulated_window_up_to_400_°C": {"rev-vdW-DF2": "375 to 400 °C", "r²SCAN+rVV10": "none", "optB88-vdW": "350 to 400 °C", "RPBE": "275 to 400 °C", "agreement": "The functionals disagree on whether there is one.", "rev-vdW-DF2, if every adsorbate crowds every other": "none", "what the precursor's own deposition leaves of each window if its carbon can also become graphite with no barrier": {"rev-vdW-DF2": "none", "optB88-vdW": "350 °C", "RPBE": "none"}, "caveat": "Within rev-vdW-DF2's window, a long dose of the precursor by itself favours solid C. It might go on decomposing on that solid, which the model can't show, so a real window may end far lower.", "solids_within_a_cycle": "At 400 °C rev-vdW-DF2 favours solid C after Ir(MeCp)(cod), by 1.06 eV an atom. The model keeps such atoms on top, for another dose to remove, so a real film may be less pure, or that solid.", "self-limited growth, without the window's other conditions": {"rev-vdW-DF2": "350 to 400 °C", "r²SCAN+rVV10": "400 °C", "optB88-vdW": "300 to 400 °C", "RPBE": "275 to 400 °C"}}}